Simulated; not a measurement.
{"formula": "CoN", "space_group": "F-43m", "property": "magnetic ground state among collinear orders", "method": {"name": "r²SCAN", "program": "dft", "known_error": "On metals of V to Ni other than oxides and halides in our tests, it told rightly whether a magnet has a net moment or is an antiferromagnet in 82 of 96, made strong magnets' net moments 14% too large on average, and gave moments to 13 of 22 that have no magnetic order."}, "notes": ["The moments are spins alone, and a site's is that within a sphere whose radius is about 0.4 of its atom's shortest bond.", "r²SCAN can give a metal moments that are too large, or that the real one lacks, and can choose the wrong order.", "r²SCAN puts the magnetic metals Cr, Fe and Co too low in energy beside many of their compounds, so this crystal's energy above the hull may be too high."], "caution": "Some of these results are doubtful; see the notes after them.", "values": {"magnetic_order": "antiferromagnetic", "kind_of_order_is_decided_in_this_method": true, "net_moment_μB_per_formula_unit": 0.0, "site_moments_μB": {"Co": [1.12, -1.12]}, "list_of_orders": [{"order": "the ground state's order (spins opposed in 2/3 of the Co–Co pairs at 2.99 Å and none at 4.23 Å)", "energy_meV_per_magnetic_atom": -31}, {"order": "parallel spins (0.6 μB on Co)", "energy_meV_per_magnetic_atom": 0}, {"order": "spins opposed in 1/4 of the Co–Co pairs at 2.99 Å and half at 4.23 Å (0.6 μB on Co)", "energy_meV_per_magnetic_atom": 3.4}, {"order": "spins opposed in half of the Co–Co pairs at 2.99 Å and all at 4.23 Å (0.7 μB on Co)", "energy_meV_per_magnetic_atom": 5.5}]}, "structure": {"cell": {"a": 4.252}, "sites": [["Co", "4a", 0, 0, 0], ["N", "4c", 0.25, 0.25, 0.25]], "relaxed_in": "r²SCAN", "starting_structure": "a calculated one from the Materials Project"}, "measured": ["Measurements find no magnetic order (quoted by Filippetti et al., arXiv:cond-mat/9808226, 1998)."], "ground_state": {"method": "r²SCAN", "program": "dft", "energy_above_hull_meV_per_atom": 119}, "notes_on_the_results": {"notes": ["By their coarse meshes of k-points, the list's energies can be several meV off.", "Spins are opposed in 2/3 of the Co–Co pairs at 3.01 Å and in none at 4.25 Å. The spins form alternating (100) layers, 2.1 Å apart.", "This is the lowest state found from ten collinear starts. The list's distances and energies, per Co, are from rougher runs with fewer k-points, on the structure relaxed from parallel spins. With the two compared states relaxed and with the full k-points, this state lies 37 meV per Co below parallel spins. The list leaves out further states, from +6.3 up.", "In its magnetic order, a distortion strains the crystal by up to 1.9%, which is averaged out in the structure that is given."]}}